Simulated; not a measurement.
{"formula": "NbRuSn", "space_group": "P-62m", "property": "Bader charges", "method": {"name": "r²SCAN, with Bader's analysis of the density", "program": "our DFT code", "known_error": "In our tests on over 100 crystals, our DFT code's and VASP's mean charges of an element differed by 0.01 e in the median, and by about 0.3 e at most, in perchlorates, where our DFT code's match a calculation with all the electrons."}, "notes": ["Sites are numbered by element in the order of the structure's list, and are given only where an element's atoms differ by 0.05 e or more.", "A Bader charge is not an oxidation state: in a salt it's usually smaller, and in an alloy it also counts how the atoms share the space.", "Our own script averages the atoms' charges, and gives any maximum of the density on a bond between two like atoms of a non-metal or metalloid to those atoms.", "Electrons between the atoms, as in an electride, count as an atom's unless the density has a maximum there.", "The values leave out spin–orbit coupling."], "structure": {"cell": {"a": 7.621, "c": 3.084}, "sites": [["Nb", "3f", 0.3722, 0, 0], ["Ru", "1a", 0, 0, 0], ["Ru", "2d", "1/3", "2/3", 0.5], ["Sn", "3g", 0.708, 0, 0.5]], "relaxed_in": "r²SCAN", "starting_structure": "a calculated one from the Alexandria database"}, "values": {"mean_charges_e": {"Nb": 1.02, "Ru": -1.01, "Sn": -0.01}, "charges_of_unlike_sites_e": {"Ru1": -0.95, "Ru2": -1.04}, "mean_basin_volumes_Å3": {"Nb": 14.8, "Ru": 18.7, "Sn": 18.2}}, "ground_state": {"method": "r²SCAN", "program": "our DFT code", "energy_above_hull_meV_per_atom": 101, "magnetic_order": "none"}, "run_times": {"this_property": ["Our DFT code, r²SCAN single point with Bader charges (9 atoms, 784 k-points): 43 s on 4 vCPUs (AMD EPYC)."]}}